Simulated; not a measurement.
{"formula": "Mg2ZnGa", "space_group": "P2_1/m", "property": "Bader charges", "method": {"name": "r²SCAN, with Bader's analysis of the density", "program": "our DFT code", "known_error": "In our tests on over 100 crystals, our DFT code's and VASP's mean charges of an element differed by 0.01 e in the median, and by about 0.3 e at most, in perchlorates, where our DFT code's match a calculation with all the electrons."}, "notes": ["A Bader charge is not an oxidation state: in a salt it's usually smaller, and in an alloy it also counts how the atoms share the space.", "Our own script averages the atoms' charges, and gives any maximum of the density on a bond between two like atoms of a non-metal or metalloid to those atoms.", "Electrons between the atoms, as in an electride, count as an atom's unless the density has a maximum there."], "structure": {"cell": {"a": 5.384, "b": 4.256, "c": 6.759, "beta": 107.99}, "sites": [["Mg", "2e", 0.1786, 0.25, 0.4238], ["Mg", "2e", 0.1866, 0.25, 0.9189], ["Zn", "2e", 0.6378, 0.25, 0.2867], ["Ga", "2e", 0.6451, 0.25, 0.7844]], "relaxed_in": "r²SCAN", "starting_structure": "a calculated one from the Alexandria database"}, "values": {"mean_charges_e": {"Mg": 1.51, "Zn": -1.39, "Ga": -1.64}, "mean_basin_volumes_Å3": {"Mg": 7.1, "Zn": 28.1, "Ga": 31.3}}, "ground_state": {"method": "r²SCAN", "program": "our DFT code", "energy_above_hull_meV_per_atom": 28, "magnetic_order": "none"}, "run_times": {"this_property": ["Our DFT code, r²SCAN single point with Bader charges (8 atoms, 560 k-points): 19 s on 16 vCPUs (AMD EPYC)."]}}